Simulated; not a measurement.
{"formula": "HfCoRhZn", "space_group": "F-43m", "property": "orbital make-up of the electronic states", "method": {"name": "r²SCAN, with Löwdin's projections of the states", "program": "our DFT code", "known_error": "In our tests on 61 crystals, our DFT code and VASP agreed within 0.05 eV on a centre and 1 point on a share nine times in ten, but another choice of orbitals often changes a share by 10 to 60% of itself, and typically moves a centre by 0.1 eV, or by 0.3 for an early metal's d and 0.7 for a metal's p."}, "notes": ["Our DFT code projects the states on free atoms' orbitals, made orthogonal by Löwdin's method, and our own script averages over energy, so counts and shares are approximate.", "A shell's centre is the mean energy of the middle 80% of its filled states, over all its element's atoms, and its marks are the means around their 10% and 90% points. Its count includes its share of the bonds, so a formally empty shell has one too.", "In our tests against measurement (in arXiv:1505.05245 and arXiv:2007.11150), r²SCAN put the d states of Zn and Cd 1.6 to 3.2 eV too high.", "Energies are from the Fermi level, and states are counted down to −12 eV, or −17 for Hf 5d and Zn 3d. A shell may have gaps between its marks, so its centre is a mean and needn't be a level. Weight in a distant band can pull a mark far out, and the centre too.", "Densities of states are of both spins, and are converged to about 5%, except beside narrow peaks and in dips. Those at the Fermi level are averaged over about 0.1 eV, so beside a steep edge they take in its tail.", "The rest of the states lies in shells that aren't named, such as most elements' outer s, or in no orbital, as between the atoms. Most metals' empty p shells aren't projected on, so their neighbours' counts and shares take in part of that weight.", "These states are calculated without spin–orbit coupling, which would split Hf 5d.", "The remaining notes are on the crystal's structure and ground state.", "r²SCAN puts the magnetic metals Cr, Fe and Co too low in energy beside many of their compounds, so one that has been made can seem unstable, most of all where that element is among its competing phases.", "r²SCAN can give a metal moments that are too large, or that the real one lacks, and can choose the wrong order."], "caution": "The crystal's structure or ground state is in some doubt; see the notes after the results.", "values": {"filled_shells": {"Hf 5d": {"electrons_per_atom": 3.2, "centre_eV": -2.78, "lower_mark_eV": -5.7, "upper_mark_eV": -0.7}, "Co 3d": {"electrons_per_atom": 8.0, "centre_eV": -1.72, "lower_mark_eV": -3.3, "upper_mark_eV": -0.7}, "Rh 4d": {"electrons_per_atom": 8.4, "centre_eV": -2.92, "lower_mark_eV": -4.7, "upper_mark_eV": -1.4}, "Zn 3d": {"electrons_per_atom": 9.9, "centre_eV": -7.04, "lower_mark_eV": -7.2, "upper_mark_eV": -6.6}}, "states_at_the_fermi_level_per_eV_per_atom": 0.28, "mean_states_per_eV_per_atom_in_ranges_from_the_fermi_level": {"−1.5 to 0 eV": 1.01, "−0.3 to 0 eV": 0.27, "0 to 0.3 eV": 0.29, "0 to 1.5 eV": 0.45}, "shares_at_the_fermi_level_percent": {"Hf 5d": 29, "Co 3d": 21, "Rh 4d": 16, "Zn 3d": 1, "the rest": 33}, "states_at_the_fermi_level_per_eV_per_atom_of_its_element": {"Hf 5d": 0.32, "Co 3d": 0.24, "Rh 4d": 0.18, "Zn 3d": 0.008}}, "structure": {"cell": {"a": 6.13}, "sites": [["Hf", "4a", 0, 0, 0], ["Co", "4c", 0.25, 0.25, 0.25], ["Rh", "4d", 0.75, 0.75, 0.75], ["Zn", "4b", 0.5, 0.5, 0.5]], "relaxed_in": "r²SCAN", "starting_structure": "a calculated one from the Open Quantum Materials Database"}, "ground_state": {"method": "r²SCAN", "program": "our DFT code", "energy_above_hull_meV_per_atom": 40, "magnetic_order": "antiferromagnetic"}, "notes_on_the_results": {"notes": ["Within 1.5 eV of the Fermi level the density of states, per eV and atom and averaged over about 0.1 eV, is highest (1.80) at −1.05 eV. It stays above half of that from −2.08 to −0.53 eV, which reaches beyond those 1.5 eV. Within 1.5 eV of the Fermi level it is lowest (0.24) at −0.10 eV.", "The remaining notes are on the crystal's structure and ground state.", "In its magnetic order, a distortion strains the crystal by up to 0.8%, which is averaged out in the structure that is given."]}, "run_times": {"this_property": ["Our DFT code, r²SCAN single point with density of states (16 atoms, 7×7×7 k-mesh, 12×12×12 k-mesh for the density of states, spin-polarised): 4.2 min on 16 vCPUs (AMD EPYC)."]}}